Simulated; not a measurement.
{"formula": "LiPbLuSe3", "space_group": "C2/m", "property": "relaxed structure and formation energy", "method": {"name": "r²SCAN", "program": "dft", "known_error": "On compounds other than oxides and halides in our tests, it missed measured formation enthalpies by 0.06 eV per atom and volumes by 1.6% on average. Its competing phases and elements may have used any of our builds. Put on one zero, their energies agreed within 0.13 meV per atom in nine of ten, but about one magnetic run in fifty ended in another state."}, "notes": ["A learned potential took the relaxation's first steps, and DFT finished it. No distortion of lower symmetry was looked for, except any that an order of spins or orbitals brings, so the crystal may be unstable against one.", "The values with spin–orbit coupling rest on a further run, with no atom moved. All the others leave it out. In our tests on four compounds of Pb, formation energies lay 0.12 eV per atom below measured enthalpies on average without the coupling, and 0.03 below with it.", "The hull is built from a list of measured and predicted phases of these elements, in the same method. Most of those were relaxed by a learned potential and then loosely by DFT, which in a few left the potential's cell as it was.", "Without spin–orbit coupling, which lowers free atoms of Tl, Pb, Bi and Po, the cohesive energy is too high.", "A label such as Se1 counts that element's sites, in the structure's order.", "The formation energy is relative to bcc Li, fcc Pb, hcp Lu (ferromagnetic in r²SCAN, unlike the real metal; the moments lower that metal by about 25 meV per Lu atom) and trigonal Se.", "Our list of phases has no other structure of this formula, so none was compared.", "Without spin–orbit coupling, the gap in r²SCAN of a compound of Pb, Bi or Po can be far wider than the real one, as it is in PbTe and Bi₂Te₃.", "With spin–orbit coupling a gap in r²SCAN is usually too narrow, so it needn't be nearer the real one than the gap without."], "structure": {"cell": {"a": 17.474, "b": 4.035, "c": 8.635, "beta": 103.85}, "sites": [["Li", "4i", 0.0052, 0, 0.6984], ["Pb", "4i", 0.3661, 0, 0.9374], ["Lu", "4i", 0.335, 0, 0.4159], ["Se", "2a", 0, 0, 0], ["Se", "2d", 0, 0.5, 0.5], ["Se", "4i", 0.1691, 0, 0.3589], ["Se", "4i", 0.1737, 0, 0.8103]], "relaxed_in": "r²SCAN", "before_relaxation": {"source": "a calculated one from the Open Quantum Materials Database", "space_group": "C2/m", "cell": {"a": 17.485, "b": 4.055, "c": 8.651, "beta": 103.88}, "sites": [["Li", "4i", 0.0053, 0, 0.6982], ["Pb", "4i", 0.3656, 0, 0.9355], ["Lu", "4i", 0.3352, 0, 0.4155], ["Se", "2a", 0, 0, 0], ["Se", "2d", 0, 0.5, 0.5], ["Se", "4i", 0.1685, 0, 0.3592], ["Se", "4i", 0.1741, 0, 0.8116]]}}, "values": {"formation_energy_eV_per_atom": -1.446, "energy_above_hull_meV_per_atom": 50, "cohesive_energy_eV_per_atom": 4.16, "band_gap_eV": 1.88, "gap_is_direct": false, "least_direct_gap_eV": 1.97, "density_g_per_cm3": 7.03, "volume_Å3_per_atom": 24.63, "magnetic_order": "none", "formation_energy_with_spin_orbit_eV_per_atom": -1.404, "band_gap_with_spin_orbit_eV": 1.43, "least_direct_gap_with_spin_orbit_eV": 1.57, "dimensions_of_bonding": 3, "is_polar": false, "nearest_neighbours_Å": {"Li–Se": 2.63, "Lu–Se": 2.79, "Pb–Se": 3.04}, "neighbours": {"Li": "5 Se (3 at 2.63, 1 at 2.87 and 1 at 2.97 Å) [distorted LiSe₅ trigonal bipyramid]", "Pb": "7 Se at 3.04 to 3.28 Å", "Lu": "6 Se (2 at 2.79, 1 at 2.80 and 3 at 2.82 Å) [LuSe₆ octahedron, angles 86 to 94°]", "Se1": "2 Li at 2.63 Å (180° apart) and 4 Pb at 3.04 Å", "Se2": "4 Li at 2.63 Å and 2 Lu at 2.80 Å", "Se3": "3 Lu at 2.82 Å, 1 Li at 2.97 Å and 2 Pb at 3.20 Å", "Se4": "2 Lu at 2.79 Å, 1 Li at 2.87 Å and 3 Pb (2 at 3.17 and 1 at 3.28 Å)"}, "shortest_distances_of_other_pairs_Å": {"Li–Li": 3.39, "Li–Lu": 3.76, "Li–Pb": 3.95}, "lowest_mixture_of_other_formulas": [{"formula": "LiLuSe2", "space_group": "R-3m", "share_of_atoms": 0.667, "formation_energy_eV_per_atom": -1.906, "structure_is_by_analogy": true}, {"formula": "PbSe", "space_group": "Fm-3m", "share_of_atoms": 0.333, "formation_energy_eV_per_atom": -0.676, "structure_is_from": "the Materials Project"}], "energy_above_that_mixture_meV_per_atom": 50}, "notes_on_the_results": {"notes": ["Through its 5 Se, Li shares edges with 1 Li, 4 Pb and 4 Lu, and corners with 5 Li (Li–Se–Li 100 to 180°), 1 Pb and 1 Lu. Through its 7 Se, Pb shares faces with 2 Pb, edges with 4 Li, 3 Pb and 4 Lu, and corners with 1 Li, 2 Pb and 4 Lu. Through its 6 Se, Lu shares edges with 4 Li, 4 Pb and 4 Lu, and corners with 1 Li, 4 Pb and 1 Lu (Lu–Se–Lu 180°).", "No moments survive from a start with parallel spins.", "The band gap is indirect, from the zone-boundary point k = (1, 0, −0.5) to the zone-boundary point k = (1, 0, 0). The least direct gap lies at the zone-boundary point k = (1, 0, 0). Here k is in the reciprocal axes of the conventional cell."]}, "run_times": {"relaxation_and_ground_state": ["The learned potential PET-MAD, first guess at the structure, which DFT may not use (12 atoms): 14 s on 4 vCPUs (AMD EPYC).", "r²SCAN single point, 3 runs (12 atoms): from 10 s (25 k-points) to 24 s (36 k-points, spin-polarised) on 4 vCPUs, summing to 49 s.", "r²SCAN relaxation (12 atoms, 36 k-points, 6 steps): 30 s on 4 vCPUs (Intel Xeon).", "r²SCAN single point with band energies (12 atoms, 36 k-points, bands at 86 k-points): 12 s on 16 vCPUs (Intel Xeon).", "r²SCAN single point with band energies (12 atoms, 36 k-points, bands at 21 k-points): 23 s on 4 vCPUs (Intel Xeon).", "r²SCAN+SOC single point with band energies, 2 runs (12 atoms, 25 k-points): 12 s (with a search for the band edges over many further k-points) and 19 s (bands at 10 k-points) on 16 vCPUs (Intel Xeon).", "Together these used 19 vCPU-minutes."]}}